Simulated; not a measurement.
{"formula": "TeO2", "space_group": "P2_12_12_1", "property": "surface energy and band edges", "of": {"face": "(0 1 1)", "termination": "Te, with 2 O at 0.19 Å beneath it as cut"}, "method": {"name": "r²SCAN on a slab, with HSE06 for the band edges that are marked so", "program": "dft", "known_error": "In our tests on ten faces, ionisation energies were on average 0.4 eV off in HSE06 and 0.8 in r²SCAN, and up to 1.1 and 1.7 too low (MgO), and seven faces' affinities 0.3 and 0.4 eV off on average, and up to 0.9 and 1.2; the surface energy is untested."}, "notes": ["The band edges are the crystal's own, and leave out the face's states in the gap.", "The cut breaks 4.5 Te–O (2.18 Å) bonds per nm², for the two new faces together.", "The slab is bare and stoichiometric. A learned potential (PET-OMat) chose its cut and starting positions, from which r²SCAN relaxed it, with its middle held. A reconstruction may have been missed.", "The remaining notes are on the crystal's structure and ground state.", "The gap in r²SCAN is typically 20 to 30% too narrow, by our tests.", "With spin–orbit coupling a gap in r²SCAN is usually too narrow, so it needn't be nearer the real one than the gap without."], "structure": {"cell": {"a": 4.433, "b": 4.882, "c": 8.785}, "sites": [["Te", "4a", 0.1184, 0.0321, 0.3975], ["O", "4a", 0.1712, 0.2464, 0.2246], ["O", "4a", 0.2252, 0.3572, 0.5397]], "relaxed_in": "r²SCAN", "starting_structure": "a measured one from the Crystallography Open Database", "slab": {"atoms": 60, "thickness_A": 21.3, "surface_cell": {"a": 4.43, "b": 10.05, "gamma": 90.0}}}, "values": {"surface_energy_J_per_m2": 0.35, "ionisation_energy_eV": 6.47, "electron_affinity_eV": 2.99, "ionisation_energy_hse06_eV": 6.97, "electron_affinity_hse06_eV": 2.73, "gap_at_face_eV": 3.36, "filled_surface_states_above_valence_top_eV": 0.12, "tensile_surface_stress_averaged_over_directions_N_per_m": 0.8, "outer_atoms_move_out_from_slab_middle_A": {"Te": -0.17}}, "ground_state": {"method": "r²SCAN", "program": "dft", "energy_above_hull_meV_per_atom": 0, "magnetic_order": "none"}, "notes_on_the_results": {"notes": ["The values leave out spin–orbit coupling, which takes the crystal's gap from 3.49 to 3.36 eV, and can move both band edges."]}, "run_times": {"this_property": ["The learned potential PET-OMat, first guess at the structure, which DFT may not use (12 atoms): 8 s on 4 vCPUs (Intel Xeon).", "The learned potential PET-OMat, screening and relaxations of candidate slabs, 3 runs (at most 128 atoms): from 67 s (1 face) to 13 min (14 faces) on 16 vCPUs (AMD EPYC), summing to 16 min.", "r²SCAN relaxation in a fixed cell, 8 runs (cell with vacuum): from 18 s (24 atoms, 16 k-points, 9 steps) to 48 s (60 atoms, 8 k-points, 8 steps) on 16 vCPUs (AMD EPYC), summing to 4.4 min.", "r²SCAN single point, 10 runs: from 8 s (12 atoms, 75 k-points) to 57 s (36 atoms, 10 k-points, cell with vacuum) on 4 vCPUs (AMD EPYC), summing to 3.8 min.", "r²SCAN single point, 5 runs (cell with vacuum): from 19 s (36 atoms, 25 k-points) to 28 s (60 atoms, 15 k-points) on 16 vCPUs (AMD EPYC), summing to 1.9 min.", "r²SCAN single point with band energies, 4 runs (cell with vacuum): from 50 s (36 atoms, 25 k-points, bands at 33 k-points) to 72 s (60 atoms, 15 k-points, bands at 26 k-points) on 16 vCPUs (AMD EPYC), summing to 4.0 min.", "r²SCAN single point with band energies, 2 runs (12 atoms, bands at 1 k-point): 6 s (32 k-points) and 8 s (75 k-points) on 4 vCPUs (AMD EPYC).", "HSE06 single point with band energies (12 atoms, 32 k-points, bands at 4 k-points): 17 s on 16 vCPUs (AMD EPYC 9R45).", "HSE06 single point, 4 runs (cell with vacuum): from 95 s (24 atoms, 9 k-points) to 6.8 min (36 atoms, 6 k-points) on 16 vCPUs (AMD EPYC), summing to 16 min.", "Together these used 12 vCPU-hours.", "These runs were for 4 cuts of its faces together."]}}